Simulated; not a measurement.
{"material": "Fm-3m LaBi(100) on I4₁md NbP(001)", "family": "joints between two conductors", "design": {"substrate": "NbP", "film": "LaBi", "fit": 1}, "method": "One abrupt interface between two stoichiometric slabs in vacuum, at 0 K, with the film strained to the substrate. Indices are on the axes of each space group's standard setting. Each crystal was relaxed beforehand in r²SCAN+rVV10 in VASP. The learned potential PET-MAD ranked its faces and endings, and with D3 chose the arrangement, and but for magnetic metals and some other magnets set the film's thinning and inner displacements and each slab's far face, which DFT holds as they are. On earlier builds of our DFT code (PAW, 480 eV, dipole correction), r²SCAN+rVV10 first relaxed up to 6 Å on each side of the interface, and the same atoms of each slab alone, for up to three pairs of endings. The reported pair is the one that then had the highest work of separation less the cost of its two cuts, which is the potential's less what the bare slabs gain in DFT. The (001) of NbP is cut with its metal outermost. Wherever its bare slab's outer plane isn't yet wholly of P, the method starts that slab again with its outer bilayer slid and turned over, so that each Nb lies over an atom of P in the next bilayer, and each P over one of Nb. The film is then joined to the substrate again. PET-MAD, with D3, tries 48 placings of the two relaxed slabs as rigid bodies, and r²SCAN+rVV10 relaxes the best. That cell ends within 0.05 J/m² of the first, so the first is reported. In the reported joined cell, NbP's outer plane is still wholly of Nb. The other bare slab is the search's own, and may not be its lowest.", "check_against_measurements": {"summary": "The works were compared with published values for 30 pairs. The 6 pairs of solid elements, whose values rest on estimated surface energies, were 0.27 J/m² off (root mean square), but the 24 of a metal on a carbide, nitride or boride, mostly measured as liquid drops and then raised by 28% (the median by which the solid metals' calculated surface energies exceed their liquids' measured surface tensions), were 1.3 J/m² too high on average, and their differences hardly beat predicting none (1.15 against 1.26 J/m²). The work functions of 41 faces, nearly all of elements, were 0.31 eV off, and 0.11 eV too low on average. Works between other compounds, and the distance, are unchecked. About a fifth of the library was added after this comparison: most of its magnets, ordered alloys and semimetals, every crystal of over 24 atoms, and those with Pr, Nd or a noble gas.", "properties": {"work of separation": {"bar": "missed, with an error in a change of 1.18 J/m², against a bar of 0.45 and 1.44 for predicting no change", "least_change_taken_as_resolved": "1.45 J/m²"}, "contact potential": {"bar": "missed, with an error in a change of 0.41 eV, against a bar of 0.30 and 0.82 for predicting no change", "least_change_taken_as_resolved": "0.45 eV"}}}, "warnings": ["Nothing tests how far the two crystals would react in time, or whether this interface could be grown. Other faces, endings or oxygen contents can give very different values."], "caution": "Some of these results are doubtful; see the notes after them.", "substrate": {"formula": "NbP", "space_group": "I4_1md", "lattice_lengths_A": [3.334, 3.334, 11.399], "face": "(001)", "cells_in_the_ending": 1, "outer_planes_before_relaxing": "Nb, P at 0.9 Å, Nb at 2.8 Å", "on_the_relaxed_bare_face": "each element's outermost atom lies at a depth of 0.0 Å for P and 0.9 Å for Nb", "bare_work_function_eV": 4.61}, "film": {"formula": "LaBi", "space_group": "Fm-3m", "lattice_lengths_A": [6.63, 6.63, 6.63], "face": "(100)", "cells_in_the_ending": 1, "outer_planes_before_relaxing": "LaBi, LaBi at 3.3 Å", "on_the_relaxed_bare_face": "each element's outermost atom lies at a depth of 0.0 Å for Bi and 0.2 Å for La", "note": "The lattice lengths are the unstrained crystal's, and the bare levels the strained film's.", "bare_work_function_eV": 3.84}, "fit": "1 cell of LaBi(100) on 2 of NbP(001), with [01-1] along [1-10], in 22.2 Å² and 28 atoms; the film is strained by +0.6% and +0.6% in the plane and +0.1% along its normal", "values": {"work_of_separation_J_per_m2": 1.27, "shortest_distance_across_A": null, "contact_potential_eV": -0.76}, "standard_errors": {"contact_potential_eV": 0.09}, "definitions": {"work_of_separation_J_per_m2": "The energy to part the interface into two relaxed slabs, with the film still strained.", "shortest_distance_across_A": "The shortest distance between an atom of the substrate and one of the film.", "contact_potential_eV": "The film's work function less the substrate's, on the bare faces that join.", "standard_errors": "Rough allowances for tied endings, a field in a slab, charge in r²SCAN's bands or a semimetal's gap on the k-mesh. They aren't statistical, and leave out the method's own error."}, "search": ["the learned potential PET-MAD, with D3's dispersion, relaxed 32 placings, and has a work of separation of 2.72 J/m² for this one, against its own bare slabs", "NbP ends, before relaxing and in one cell of its face, in Nb, P at 0.9 Å, Nb at 2.8 Å", "LaBi ends, before relaxing and in one cell of its face, in LaBi, LaBi at 3.3 Å"], "other_endings": [], "bonding": null, "structure": {"cell_A": [[3.334, 3.334, 0.0], [-3.334, 3.334, 0.0], [0.0, 0.0, 38.4]], "symbols": "P Nb P Nb P Nb P Nb P Nb P Nb P Nb P Nb P Nb P Nb La Bi La Bi La Bi La Bi", "substrate_atoms": 20, "positions_from_the_learned_potential_A": [[-1.67, 4.99, 6.93], [0.0, 6.66, 7.81], [0.0, 1.66, 9.75], [1.67, 3.33, 10.72], [0.0, 0.0, 12.61], [1.67, 1.67, 13.55], [-1.68, 3.35, 15.45], [0.02, 5.0, 16.39], [1.66, 1.67, 18.22], [3.33, 3.34, 19.15], [1.67, 4.99, 6.93], [0.0, 3.33, 7.81], [0.0, 4.99, 9.75], [-1.67, 3.33, 10.72], [0.0, 3.33, 12.61], [1.67, 5.0, 13.55], [1.66, 3.32, 15.45], [-0.03, 1.67, 16.39], [-1.68, 1.68, 18.36], [-0.01, 3.34, 19.15], [1.64, 1.71, 31.33], [-1.69, 1.71, 31.47], [-1.69, 1.7, 28.19], [1.64, 1.7, 28.12], [1.65, 1.7, 24.89], [-1.68, 1.71, 24.85], [1.65, 5.01, 21.63], [1.64, 1.67, 21.34]], "relaxed_positions_A": [[-1.67, 4.99, 6.93], [0.0, 6.66, 7.81], [0.0, 1.66, 9.75], [1.67, 3.33, 10.72], [0.0, 0.0, 12.61], [1.67, 1.67, 13.55], [-1.67, 3.35, 15.45], [0.02, 5.0, 16.4], [1.66, 1.67, 18.24], [3.33, 3.34, 19.21], [1.67, 4.99, 6.93], [0.0, 3.33, 7.81], [0.0, 4.99, 9.75], [-1.67, 3.33, 10.72], [0.0, 3.33, 12.61], [1.67, 5.0, 13.55], [1.66, 3.33, 15.45], [-0.03, 1.67, 16.4], [-1.67, 1.67, 18.35], [-0.01, 3.34, 19.21], [1.65, 1.69, 31.37], [-1.68, 1.69, 31.51], [-1.69, 1.69, 28.23], [1.65, 1.69, 28.17], [1.65, 1.69, 24.91], [-1.68, 1.69, 24.92], [1.66, 5.01, 21.62], [1.66, 1.67, 21.33]], "largest_force_eV_per_A": 0.031}, "notes_on_the_results": {"warnings": ["LaBi has few states at its Fermi level, which its faces, strain or doping can therefore move, and it's calculated without spin–orbit coupling. On this k-mesh its slab shows a gap of 0.19 eV, within which that level is unsure, and the standard errors allow half of it.", "Alone, the slab of NbP has rearranged, moving an atom of Nb by 2.0 Å. Its bare levels are that slab's, and the work is measured against it.", "The new slab is one more start, and not a search of the face's reconstructions, and the second joined cell is one more placing. A lower joined cell would have a higher work, and could have another line-up and dipole. The comparison with measurements had each search's own bare slabs and joined cell, so it doesn't test a work that is found this way.", "The two joined cells are within 0.15 J/m² of each other, so either may form."], "why_null": "Values of shortest_distance_across_A and bonding that aren't known to be sound are left out."}, "run_times": ["structure search with the learned potential PET-MAD and D3 (28 atoms): 62 s on 16 vCPUs (AMD EPYC).", "r²SCAN+rVV10 relaxation of a slab in our DFT code, 3 runs (8 to 28 atoms): 23 to 64 s each on 16 vCPUs (Intel Xeon).", "r²SCAN+rVV10 single point of a slab in our DFT code, 3 runs (8 to 28 atoms): 40 to 98 s each on 16 vCPUs (AMD EPYC, Intel Xeon).", "r²SCAN+rVV10 single point of a slab in our DFT code, 5 runs (8 to 28 atoms): 40 to 160 s each on 8 vCPUs (AMD EPYC, Intel Xeon).", "r²SCAN+rVV10 relaxation of a slab in our DFT code, 2 runs (20 to 28 atoms): 48 to 62 s each on 8 vCPUs (AMD EPYC, Intel Xeon).", "search of a film's placings with the learned potential PET-MAD and D3 (28 atoms): 28 s on 16 vCPUs (AMD EPYC)."]}